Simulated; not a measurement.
{"material": "amorphous SiO₂/largely crystalline HfO₂ with an oxide layer of 50% Cs and 50% Te", "family": "dipole layers between amorphous silica and largely crystalline hafnia", "design": {"dopant": "Te", "codopant": "Cs", "share": 50}, "added_cations_1e14_per_cm2": {"Cs": 3.63, "Te": 3.63}, "method": "Learned potentials made this structure. NEP89 quenched the two films, and PET-MAD relaxed them, and then, with every mass set to 25 u, melted the middle of the stack at 5000 K, held it at 3200 K for 4.5 ps, cooled it to 1400 K in 9 ps and then to 100 K, and relaxed it. r²SCAN at 500 eV (PAW, Γ point, dipole correction) then relaxed it for up to 12 steps, towards 0.12 eV/Å. Atoms tagged 0 stayed where the potentials put them, and those tagged 2 moved as one body. The undoped stacks' and crystalline oxides' values were calculated beforehand in the DFT code, with the same PAW files. A threshold shift is the vacuum step of a blank, which is the same stack with a layer of HfO₂, less this stack's.", "check_against_measurements": "This method missed its check: for six elements, differences between mean shifts were 0.32 V off, where 0.25 was allowed and predicting no change gives 0.44. That supports a large change's direction, and not its size. The other quantities are unchecked. No measured shift was compared for Cs. No measured shift was compared for Te.", "limits": "There is no silicon channel, gate metal or fixed charge, and the layer was put at the interface by hand. The potentials have no explicit long-range electrostatics. PET-MAD's energies favour large dipoles more than r²SCAN's do, so it probably exaggerates differences between layers. The slab's free faces can set its gap. The melt's height is fixed by an assumed volume for each oxide, which the added thickness mostly repeats.", "note": "This is one small glass. Its step scatters from glass to glass by 0.6 to 1.2 V, depending on the layer, so only the mean of many is a prediction. A state's shares are as the DFT code divides it among the atoms, and another division would give other shares.", "zero_of_the_shifts": "The blank only adds HfO₂ to HfO₂, which should shift nothing, yet its vacuum step lies 0.26 ± 0.05 V from that of the stack with no layer, for an unknown cause. So the zero of these shifts is unsure by about that much, and those from the blank were mostly more negative than the measured ones.", "threshold_shift_of_all_cells_V": {"mean": -1.445, "standard_error": 0.093, "cells": 127, "mean_from_the_stack_with_no_layer": -1.183}, "r2SCAN": {"vacuum_step_hafnia_less_silica_eV": -2.276, "slab_gap_eV": 2.357, "highest_filled_state_shares": {"O": 0.96, "Si": 0.04, "Hf": 0.0, "Cs": 0.0, "Te": 0.0}, "lowest_empty_state_shares": {"O": 0.47, "Si": 0.0, "Hf": 0.11, "Cs": 0.02, "Te": 0.4}, "threshold_shift_V": 1.222, "largest_force_left_eV_per_angstrom": 0.085, "dopants": {"Cs": {"effective_coordination_number": 5.55, "oxygen_bond_angstrom": 3.123, "share_of_its_oxygens_on_Si": 0.71, "share_of_its_oxygens_on_Hf": 0.17}, "Te": {"effective_coordination_number": 3.41, "oxygen_bond_angstrom": 1.937, "share_of_its_oxygens_on_Si": 0.15, "share_of_its_oxygens_on_Hf": 0.62}}, "Si_O_Si_bridges": 48, "oxygens_on_one_Si": 2, "O_O_bonds": 0}, "structure_from_the_learned_potentials": {"cell_angstrom": [10.5, 10.5, 30.0], "elements": "O Si O O O Si Si Si Si O O Si O O Si O O Si O O O Si O O O O O Si Si Si O O O O O Si O Si O Si O O O Si Si O O O Si Si O O Si O Si O O O O O O Si O O Si O O O O O O Si Hf O O Hf O Hf O Hf O O Hf O Hf O O O O O Hf Hf Hf O O Hf O O O Hf O Hf O Hf O O O O Hf Hf Hf Hf O Hf O O O Hf O O O O O Hf O Hf O O O O Hf O O O O Hf O O O O O Hf O O Cs Te O O O O O Te Te O Te O O Cs Cs O O Cs", "tags": "000101101000011110101101111000110100010111000001100111101000011001010111222211211122221111112221221122221111221112222112212122111112211121222211111111111111111111", "positions_angstrom": [[9.705, 2.914, 5.129], [5.353, 4.503, 6.539], [2.316, 9.972, 5.653], [4.758, 4.744, 10.608], [0.91, 6.389, 7.469], [0.185, 8.604, 12.814], [5.54, 9.058, 11.107], [0.956, 6.766, 5.87], [0.798, 6.035, 11.314], [6.154, 0.969, 7.735], [7.594, 1.298, 5.567], [10.492, 2.656, 8.279], [0.578, 3.699, 7.183], [8.304, 8.937, 9.466], [4.102, 1.847, 11.16], [1.236, 6.915, 9.977], [2.086, 9.897, 9.937], [9.18, 1.547, 5.905], [5.461, 9.99, 9.787], [6.654, 5.392, 6.16], [10.136, 4.896, 11.296], [2.753, 9.653, 11.377], [1.204, 1.643, 8.657], [9.471, 9.166, 11.934], [10.391, 8.922, 14.367], [3.338, 0.589, 11.841], [8.697, 2.561, 15.597], [7.882, 5.614, 7.166], [3.874, 9.891, 6.19], [2.011, 6.292, 8.655], [1.614, 9.312, 12.461], [6.183, 6.496, 9.391], [5.508, 2.968, 6.022], [2.268, 5.385, 11.754], [10.183, 0.298, 5.556], [0.75, 9.684, 6.119], [4.953, 0.424, 5.487], [7.598, 7.39, 9.458], [9.308, 1.839, 7.504], [3.167, 4.52, 10.665], [10.088, 0.22, 9.994], [3.023, 3.038, 11.353], [0.666, 5.363, 5.047], [6.073, 1.426, 6.169], [3.725, 6.947, 6.352], [9.153, 5.271, 6.321], [5.13, 4.514, 8.161], [2.411, 4.797, 9.247], [8.786, 4.714, 10.055], [10.303, 4.247, 5.862], [4.221, 5.457, 5.895], [9.748, 3.438, 9.485], [0.914, 0.086, 9.065], [7.842, 0.57, 11.276], [6.088, 4.888, 9.486], [3.804, 10.355, 7.754], [7.27, 4.31, 10.659], [2.442, 7.147, 5.416], [4.506, 8.368, 6.115], [0.769, 9.697, 7.752], [0.193, 8.203, 5.653], [8.821, 9.903, 10.63], [6.745, 8.031, 11.047], [7.91, 7.113, 7.816], [4.909, 0.551, 8.704], [0.39, 7.024, 12.548], [7.689, 4.542, 8.387], [4.292, 1.765, 9.554], [3.37, 6.848, 7.949], [3.964, 8.556, 11.341], [5.551, 1.973, 11.882], [6.643, 0.836, 12.38], [0.923, 6.508, 24.515], [0.914, 2.506, 22.947], [0.922, 5.031, 23.131], [4.42, 1.254, 24.527], [9.432, 1.287, 20.289], [2.706, 10.112, 19.354], [2.672, 5.357, 24.947], [0.995, 2.158, 20.714], [1.143, 0.9, 19.074], [0.937, 8.857, 19.189], [6.17, 3.917, 23.421], [6.172, 0.106, 24.953], [0.919, 1.251, 24.526], [7.918, 10.284, 23.132], [4.4, 0.824, 19.022], [2.6, 3.548, 21.224], [2.749, 1.004, 20.966], [6.019, 5.514, 17.618], [5.989, 4.842, 19.551], [4.478, 2.14, 20.772], [7.921, 6.507, 24.517], [4.417, 7.755, 22.939], [0.92, 10.286, 23.125], [2.692, 4.734, 19.416], [2.669, 2.548, 24.901], [7.916, 2.507, 22.941], [2.788, 5.793, 17.714], [9.846, 10.287, 18.813], [6.173, 7.797, 24.895], [7.92, 1.256, 24.525], [4.422, 10.282, 23.138], [2.67, 3.915, 23.425], [0.881, 3.614, 19.211], [6.262, 1.182, 21.023], [6.208, 0.881, 16.461], [8.412, 0.732, 17.694], [6.17, 9.169, 23.423], [9.67, 9.172, 23.411], [7.921, 8.077, 20.752], [3.288, 7.621, 17.216], [10.401, 9.91, 16.836], [4.421, 6.502, 24.522], [2.664, 7.8, 24.892], [9.663, 2.551, 24.903], [7.916, 7.757, 22.932], [0.749, 7.806, 20.842], [4.172, 5.833, 20.308], [9.672, 5.362, 24.945], [4.42, 5.031, 23.132], [9.714, 9.097, 21.331], [9.671, 7.802, 24.882], [4.622, 7.704, 20.793], [4.417, 2.503, 22.942], [2.669, 9.168, 23.417], [6.099, 3.744, 21.285], [1.804, 7.776, 15.817], [5.812, 9.944, 12.463], [4.353, 3.539, 19.205], [9.909, 4.887, 19.926], [9.672, 0.107, 24.943], [6.171, 5.356, 24.945], [1.257, 6.014, 20.136], [6.744, 2.385, 18.838], [7.792, 2.423, 20.749], [2.666, 0.105, 24.946], [2.711, 8.73, 21.165], [7.92, 5.034, 23.13], [0.923, 7.756, 22.928], [6.168, 2.548, 24.896], [9.669, 3.919, 23.426], [8.046, 4.334, 19.529], [9.785, 3.602, 21.355], [5.542, 3.482, 15.522], [8.107, 0.837, 15.625], [6.134, 8.954, 21.311], [6.496, 6.712, 20.174], [4.064, 8.39, 18.973], [2.682, 9.664, 17.265], [9.409, 6.651, 20.67], [1.327, 9.626, 15.676], [6.67, 7.068, 16.761], [4.926, 7.498, 16.078], [6.373, 0.577, 18.415], [7.161, 1.325, 13.814], [8.364, 8.939, 19.066], [10.232, 5.456, 15.094], [5.485, 6.274, 12.972], [7.372, 6.247, 15.294], [8.76, 6.368, 10.048], [0.086, 2.169, 12.288]]}, "structure_after_r2SCAN": {"cell_angstrom": [10.5, 10.5, 30.0], "elements": "O Si O O O Si Si Si Si O O Si O O Si O O Si O O O Si O O O O O Si Si Si O O O O O Si O Si O Si O O O Si Si O O O Si Si O O Si O Si O O O O O O Si O O Si O O O O O O Si Hf O O Hf O Hf O Hf O O Hf O Hf O O O O O Hf Hf Hf O O Hf O O O Hf O Hf O Hf O O O O Hf Hf Hf Hf O Hf O O O Hf O O O O O Hf O Hf O O O O Hf O O O O Hf O O O O O Hf O O Cs Te O O O O O Te Te O Te O O Cs Cs O O Cs", "tags": "000101101000011110101101111000110100010111000001100111101000011001010111222211211122221111112221221122221111221112222112212122111112211121222211111111111111111111", "positions_angstrom": [[9.705, 2.914, 5.129], [5.353, 4.503, 6.539], [2.316, 9.972, 5.653], [4.782, 4.746, 10.615], [0.91, 6.389, 7.469], [0.245, 8.569, 12.796], [5.565, 9.056, 11.111], [0.956, 6.766, 5.87], [0.799, 6.004, 11.297], [6.154, 0.969, 7.735], [7.594, 1.298, 5.567], [10.492, 2.656, 8.279], [0.578, 3.699, 7.183], [8.389, 8.914, 9.475], [4.146, 1.844, 11.172], [1.234, 6.906, 9.978], [2.164, 9.915, 9.896], [9.18, 1.547, 5.905], [5.474, 10.008, 9.804], [6.654, 5.392, 6.16], [10.131, 4.87, 11.288], [2.806, 9.646, 11.34], [1.204, 1.643, 8.657], [9.479, 9.17, 12.009], [10.609, 8.826, 14.38], [3.381, 0.579, 11.845], [9.165, 2.261, 15.461], [7.882, 5.614, 7.166], [3.874, 9.891, 6.19], [2.011, 6.292, 8.655], [1.647, 9.281, 12.388], [6.209, 6.489, 9.432], [5.508, 2.968, 6.022], [2.257, 5.36, 11.767], [10.183, 0.298, 5.556], [0.75, 9.684, 6.119], [4.953, 0.424, 5.487], [7.627, 7.395, 9.454], [9.308, 1.839, 7.504], [3.191, 4.527, 10.685], [10.162, 0.184, 10.045], [3.08, 3.044, 11.393], [0.666, 5.363, 5.047], [6.073, 1.426, 6.169], [3.725, 6.947, 6.352], [9.153, 5.271, 6.321], [5.13, 4.514, 8.161], [2.425, 4.799, 9.265], [8.791, 4.696, 10.036], [10.303, 4.247, 5.862], [4.221, 5.457, 5.895], [9.749, 3.43, 9.479], [0.952, 0.081, 9.061], [7.886, 0.557, 11.256], [6.091, 4.881, 9.477], [3.804, 10.355, 7.754], [7.283, 4.273, 10.645], [2.442, 7.147, 5.416], [4.506, 8.368, 6.115], [0.769, 9.697, 7.752], [0.193, 8.203, 5.653], [8.877, 9.878, 10.65], [6.799, 8.069, 11.014], [7.91, 7.113, 7.816], [4.909, 0.551, 8.704], [0.38, 6.989, 12.523], [7.689, 4.542, 8.387], [4.309, 1.77, 9.565], [3.37, 6.848, 7.949], [4.006, 8.542, 11.338], [5.598, 1.962, 11.906], [6.702, 0.819, 12.37], [1.301, 6.107, 24.428], [1.293, 2.105, 22.86], [1.301, 4.63, 23.044], [4.799, 0.853, 24.441], [9.792, 0.932, 20.191], [3.068, 9.765, 19.261], [3.051, 4.957, 24.86], [1.384, 1.804, 20.633], [1.509, 0.55, 19.008], [1.286, 8.504, 19.094], [6.549, 3.516, 23.334], [6.551, -0.295, 24.867], [1.298, 0.85, 24.44], [8.297, 9.884, 23.046], [4.758, 0.468, 18.935], [2.981, 3.176, 21.137], [3.126, 0.636, 20.892], [6.387, 5.055, 17.487], [6.368, 4.463, 19.452], [4.864, 1.764, 20.672], [8.3, 6.106, 24.431], [4.796, 7.354, 22.853], [1.299, 9.885, 23.039], [3.067, 4.392, 19.341], [3.048, 2.147, 24.815], [8.294, 2.106, 22.855], [3.074, 5.469, 17.634], [10.201, 9.974, 18.693], [6.552, 7.396, 24.808], [8.298, 0.855, 24.439], [4.8, 9.881, 23.052], [3.049, 3.515, 23.339], [1.278, 3.25, 19.113], [6.631, 0.807, 20.986], [6.501, 0.766, 16.366], [8.694, 0.39, 17.555], [6.549, 8.768, 23.336], [10.048, 8.771, 23.325], [8.294, 7.711, 20.64], [3.575, 7.295, 17.109], [10.793, 9.692, 16.77], [4.8, 6.101, 24.436], [3.043, 7.399, 24.806], [10.042, 2.151, 24.817], [8.295, 7.356, 22.846], [1.116, 7.44, 20.745], [4.562, 5.457, 20.244], [10.05, 4.961, 24.858], [4.798, 4.63, 23.045], [10.081, 8.702, 21.262], [10.05, 7.402, 24.796], [4.985, 7.337, 20.687], [4.796, 2.102, 22.855], [3.048, 8.767, 23.331], [6.465, 3.373, 21.197], [2.09, 7.517, 15.703], [5.868, 9.932, 12.473], [4.712, 3.185, 19.1], [10.291, 4.505, 19.811], [10.05, -0.293, 24.856], [6.55, 4.955, 24.859], [1.639, 5.62, 20.133], [7.08, 2.01, 18.812], [8.157, 2.044, 20.68], [3.045, -0.296, 24.859], [3.084, 8.358, 21.078], [8.299, 4.634, 23.043], [1.302, 7.356, 22.842], [6.546, 2.147, 24.81], [10.047, 3.518, 23.34], [8.42, 3.951, 19.464], [10.18, 3.248, 21.267], [5.204, 3.179, 15.447], [8.349, 0.651, 15.454], [6.505, 8.557, 21.226], [6.863, 6.372, 19.984], [4.387, 8.007, 18.865], [3.035, 9.358, 17.162], [9.781, 6.298, 20.475], [1.665, 9.374, 15.579], [6.964, 6.721, 16.809], [5.24, 7.084, 16.034], [6.726, 0.254, 18.24], [7.273, 1.304, 13.796], [8.739, 8.621, 18.982], [10.6, 5.259, 15.029], [6.321, 5.996, 12.85], [7.85, 6.1, 15.362], [8.767, 6.351, 10.061], [0.124, 2.148, 12.291]]}, "run_times": ["melt and quench of 2 cells with the learned potential PET-MAD, 64 runs (162 atoms): 2,031 to 5,428 s each on 4 vCPUs (AMD EPYC, Intel Xeon).", "r²SCAN relaxation, 127 runs (162 atoms): 138 to 1,164 s each on 16 vCPUs (AMD EPYC, Intel Xeon).", "HSE06 single point, 4 runs (162 atoms): 661 to 1,314 s each on 16 vCPUs (AMD EPYC, Intel Xeon)."]}